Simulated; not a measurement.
{"property": "formation energy and charge levels of a defect in a 2D semiconductor or insulator", "host": "monolayer ZrNCl (β)", "formula": "ZrNCl", "defect": "Ta on a site of Zr", "symbol": "Ta_Zr", "series": ["Atoms on a site of Zr, in monolayer ZrNCl, with what is put in changing", "Monolayers with Ta on the site of a cation, with the host changing"], "method": "Plane-wave PAW DFT in our DFT code, on a free-standing monolayer that repeats only in its plane, with no symmetry and no vibrations. r²SCAN+rVV10 made 50 rough relaxations in a cell of 72 sites at one k-point, from different sites, remade bonds, random moves and net spins, and from the lowest neutral shapes among 120 relaxations in a learned potential. The search had no starts from the learned potential PET-MAD. In 3,051 other cases its starts gave a neutral form over 0.1 eV (4% of a typical gap) below the other first starts' in 1.0%, and such a form of another defect in 2.4%. That test covered only neutral states. r²SCAN+rVV10 relaxed the lowest few at each charge in the main cell of 162 sites at Γ, and HSE06, which has no dispersion here, relaxed the lowest few of those, and each charge's shape at the next. r²SCAN+rVV10 also tried HSE06's lowest. rev-vdW-DF2 relaxed only r²SCAN+rVV10's lowest, or failing that HSE06's. Each of these three functionals has its own lattice, which is held. Forces were brought under 0.025 eV/Å. The charges from −2 to +2 were tried. The screened hybrid is a single point on HSE06's structure. It is r²SCAN with a share of exact exchange that follows the sheet's calculated screening, from 16% at short range to 100% at long range. Spin–orbit coupling is only in the values that name it, which are single points with any moment along the normal. Each listed charge's lowest state in the main cell was tested by our DFT code's search for lower electronic states. A charged cell is corrected to a lone defect by our own form of the dielectric-slab correction (after Komsa and others, Phys. Rev. X 4, 031044), with r²SCAN+rVV10's static polarisabilities and the far atoms' potentials.", "lab_check_and_known_error": "This kind missed its lab check for levels, sites and ionisation energies, and passed it for the type of doping. The levels were measured by tunnelling in Mo and W dichalcogenides on substrates, while these sheets are free, and are themselves uncertain by 0.1 to 0.35 eV. With spin–orbit shifts added, HSE06's one-electron levels missed 21 measured depths by 0.30 eV on average (14% of the gap, against a mark of 10%), mostly by being shallower, and ordered 87% of clearly different pairs rightly. Its charge transition levels missed 12 by 0.29 eV (15%), the screened hybrid's by 0.27 (14%), and both ordered only 55% rightly. HSE06 had the measured type of doping in 24 of 26 cases, and the site, shape or spin in 10 of 14, some of them measured on thicker crystals, and two hosts' ionisation energies missed by 3% on average. Before doubtful measurements were set aside those were 25 of 29, 10 of 15 and, for three hosts, 6%. No formation energy was checked against a measurement. In r²SCAN+rVV10, and mostly in Mo and W dichalcogenides, a cell about twice as large moved formation energies and levels by 0.02 eV on average (under 1% of the mean energy or gap), though a shallow carrier's can move by 0.2. In that functional VASP repeated 49 formation energies to 0.02 eV on average (0.7% of their mean size), and 99 levels to under 0.01 eV (0.3% of the gap). In 59 cases from across this kind, a search with three times the starts found an HSE06 state that was over 0.1 eV lower (4% of a typical gap) at 10 of 195 charges, by up to 0.85 eV, though at none in a Mo or W dichalcogenide.", "definitions": "A defect counts as named while its guests stay near their sites and no other atom leaves its own by most of a bond. Other defects of the same atoms, such as swaps, weren't searched in full. Charge transition levels are thermodynamic, between the lowest shapes and spins found at each charge, and include the weakly screened energy of charging a sheet in vacuum. Of the band gaps, only the screened hybrid's and G₀W₀'s have that energy too, so a level just beyond another method's edge (a negative depth) can be inside a free sheet's gap. The screened hybrid's depths can be a few tenths of an eV too large, as its gap is mostly wider than G₀W₀'s and lacks spin–orbit coupling. A substrate or a dielectric would narrow the gap, and make donors and acceptors shallower. A carrier spreads over the cell if its mean weight on the outer half of the atoms is over 60% of that on all. A charge that is only such a carrier isn't counted, and a method that doesn't hold a charge has no value for its levels. A defect that is positive at mid-gap acts as a donor, and one that is negative as an acceptor, while a neutral one may still be a deep trap. There two charges are given where a level lies within 0.1 eV, and a neutral defect's spread carrier counts as given up. The screening length is 2π times the in-plane polarisability. One-electron levels are Kohn–Sham eigenvalues above that method's valence band, aligned by the far atoms with no charge correction. They're among the ten bands on either side of the last filled one, less those that spread over the cell. Without spin or spin–orbit coupling each holds two electrons. HSE06's solid reservoirs have r²SCAN+rVV10's cells, which are scaled to its own minimum unless they hold layers, chains or molecules. In a limit that is rich in one of the host's elements, the monolayer sets the other's, and no further compound is considered. A method in which the monolayer is unstable against its elements has no such limits. Heights count from the bent sheet, and nearest atoms are in Å from the defect's middle, with z along the normal. Moments are Hirshfeld's. A small v is a vacancy.", "notes": ["At the charge +2, r²SCAN+rVV10 didn't hold a further hole at the defect.", "At the charge -1, HSE06 didn't hold a further electron at the defect.", "At the charge -2, r²SCAN+rVV10 didn't hold a further electron at the defect."], "host_values": {"lattice_constants_Å": {"HSE06": [3.604], "r²SCAN+rVV10": [3.604], "rev-vdW-DF2": [3.609]}, "bonds_in_HSE06_Å": {"Zr–N": [2.13, 2.15], "Zr–Cl": [2.75]}, "band_gap_eV": {"HSE06": 2.89, "screened hybrid": 3.88, "r²SCAN+rVV10": 2.19, "rev-vdW-DF2": 1.91, "r²SCAN+rVV10 with spin–orbit coupling": 2.19, "G₀W₀ from r²SCAN, on HSE06's structure": 3.54}, "valence_band_from_the_vacuum_eV": {"HSE06": -7.43, "screened hybrid": -7.97, "r²SCAN+rVV10": -6.95, "rev-vdW-DF2": -6.88, "r²SCAN+rVV10 with spin–orbit coupling": -6.95}, "static_screening_length_in_r²SCAN+rVV10_Å": 63.2, "carriers_trapped_by_the_perfect_sheet": {"about": "In the same cells and methods, the sheet with no defect was searched for a pair of holes or of electrons that traps itself, from joined atoms and broken bonds, and in HSE06 for a single carrier, from a few distortions. A positive depth means that they are lower trapped than in the band, and a negative one that the state is metastable. No barrier to trapping was calculated, and none of this was checked against a measurement.", "states": [{"carriers": "two holes", "structure_in_HSE06": "Of the host's atoms, these have drawn together: N–N from 2.69 to 1.55 Å.", "transition": "(+2/0)", "above_the_valence_band_eV": {"HSE06": -0.13, "screened hybrid": 0.3, "r²SCAN+rVV10": -0.67}}]}, "formation_energy_eV_per_formula_unit": {"HSE06": -5.98, "r²SCAN+rVV10": -6.49, "rev-vdW-DF2": -5.94}}, "formation_energy_when_neutral_eV": {"caution": "Some of these results are doubtful; see the notes after them.", "from bcc Ta and hcp Zr": {"HSE06": 2.35, "r²SCAN+rVV10": 2.26, "rev-vdW-DF2": 2.05}, "notes_on_the_results": {"caution": ["A carrier spreads over the cell, so this value depends on the cell's size. In r²SCAN+rVV10 it moves by +0.23 eV from Γ to the zone's boundary."]}}, "charge_with_the_Fermi_level_at_mid_gap": {"HSE06": "+1", "screened hybrid": "+1", "r²SCAN+rVV10": "+1", "rev-vdW-DF2": "+1"}, "charges_stable_within_the_gap": {"HSE06": [1, 0], "screened hybrid": [1, 0]}, "charge_transition_levels": [{"transition": "(+1/0)", "caution": "Some of these results are doubtful; see the notes after them.", "from_the_vacuum_eV": {"HSE06": -4.94, "screened hybrid": -4.91, "r²SCAN+rVV10": -5.1, "rev-vdW-DF2": -5.31, "r²SCAN+rVV10 with spin–orbit coupling": -5.1}, "above_the_valence_band_eV": {"HSE06": 2.49, "screened hybrid": 3.06, "r²SCAN+rVV10": 1.84, "rev-vdW-DF2": 1.57, "r²SCAN+rVV10 with spin–orbit coupling": 1.85}, "below_the_conduction_band_eV": {"HSE06": 0.4, "screened hybrid": 0.83, "r²SCAN+rVV10": 0.35, "rev-vdW-DF2": 0.34, "r²SCAN+rVV10 with spin–orbit coupling": 0.35}, "notes_on_the_results": {"caution": ["A carrier spreads over the cell, so this is a shallow, band-like level whose depth is mostly set by the cell's size, above all in the screened hybrid. In r²SCAN+rVV10 it moves by +0.23 eV from Γ to the zone's boundary."]}}], "agreement_of_the_methods": "HSE06, r²SCAN+rVV10 and rev-vdW-DF2 agree on the sign of the formation energy from the elements, and span 0.30 eV, or 13% of the largest. HSE06, screened hybrid, r²SCAN+rVV10 and rev-vdW-DF2 agree on its charge at mid-gap. From the vacuum, the 4 functionals' (+1/0) levels span 0.40 eV, or 14% of HSE06's gap.", "states": [{"charge": 1, "method": "HSE06", "net_spin_μB": 0, "structure": "One Ta lies 0.14 Å inwards from a site of Zr, with 4 N at 2.00 (×3) and 2.02 Å, 3 Cl at 2.75 Å and 9 Zr at 3.26 (×3) and 3.60 (×6) Å.", "Bader_charges_e": ["Ta +2.65"], "one_electron_levels_in_the_gap_eV": {"HSE06": [], "r²SCAN+rVV10 with spin–orbit coupling": []}, "charge_correction_eV": 0.86, "nearest_atoms": ["Ta 0.00 0.00 1.14", "N 1.71 0.99 0.82", "N 0.00 -1.98 0.82", "N -1.71 0.99 0.82", "N 0.00 0.00 -0.88", "Cl 0.00 2.00 3.04", "Cl 1.73 -1.00 3.04", "Cl -1.73 -1.00 3.04", "Zr 1.82 1.05 -1.35", "Zr 0.00 -2.10 -1.35", "Zr -1.82 1.05 -1.35", "Zr -1.79 3.12 1.29", "Zr 1.81 -3.11 1.29", "Zr 3.60 -0.01 1.29", "Zr 1.79 3.12 1.29", "Zr -1.81 -3.11 1.29", "Zr -3.60 -0.01 1.29", "N -1.80 3.10 -0.86", "N 1.78 -3.11 -0.86", "N 3.59 0.01 -0.86", "N 1.80 3.10 -0.86", "N -1.78 -3.11 -0.86", "N -3.59 0.01 -0.86", "N 0.00 4.15 0.84", "N -3.59 -2.08 0.84", "N 3.59 -2.08 0.84"]}, {"charge": 0, "method": "HSE06", "net_spin_μB": 1, "structure": "One Ta lies 0.14 Å inwards from a site of Zr, with 4 N at 2.01 (×3) and 2.02 Å, 3 Cl at 2.77 Å and 9 Zr at 3.25 (×3) and 3.60 (×6) Å.", "Bader_charges_e": ["Ta +2.64"], "electrons_spread_over_the_cell": 1, "one_electron_levels_in_the_gap_eV": {"HSE06": [], "r²SCAN+rVV10 with spin–orbit coupling": []}, "nearest_atoms": ["Ta 0.00 0.00 1.13", "N -1.72 0.99 0.83", "N 1.71 1.00 0.83", "N -0.01 -1.98 0.83", "N -0.01 0.00 -0.88", "Cl 1.73 -1.00 3.04", "Cl -1.74 -1.00 3.04", "Cl 0.00 2.00 3.04", "Zr 1.81 1.05 -1.35", "Zr 0.00 -2.09 -1.35", "Zr -1.82 1.05 -1.35", "Zr 1.80 -3.10 1.28", "Zr 3.59 -0.01 1.28", "Zr -1.80 3.12 1.28", "Zr -3.60 0.00 1.28", "Zr 1.78 3.12 1.28", "Zr -1.81 -3.11 1.28", "N 1.80 3.10 -0.86", "N -1.78 -3.11 -0.86", "N 3.59 0.02 -0.86", "N 1.78 -3.12 -0.86", "N -3.59 0.00 -0.86", "N -1.80 3.11 -0.86", "N -0.01 4.15 0.84", "N -3.60 -2.07 0.84", "N 3.60 -2.08 0.84"]}], "run_times": ["r²SCAN+rVV10 single point in our DFT code (72 atoms): 18 s on 4 vCPUs (AMD EPYC).", "r²SCAN+rVV10 rough relaxations of the search, up to eight in turn, in our DFT code, 14 runs (72 atoms): 73 to 1,428 s each on 4 vCPUs (AMD EPYC 9755).", "relaxations with a learned potential, and not DFT (72 atoms): 3 s on one shared H100.", "r²SCAN+rVV10 single point in our DFT code, 4 runs (162 atoms): 46 to 199 s each on 16 vCPUs (AMD EPYC, AMD EPYC 9755).", "r²SCAN+rVV10 relaxation in our DFT code, 7 runs (162 atoms): 138 to 315 s each on 16 vCPUs (AMD EPYC 9755, Intel Xeon 6975P-C).", "HSE06 single point in our DFT code (162 atoms): 19 s on one H200.", "HSE06 relaxation in our DFT code, 3 runs (162 atoms): 16 to 22 s each on one H100.", "HSE06 search for a lower electronic state in our DFT code, 2 runs (162 atoms): 49 to 80 s each on one H100.", "r²SCAN+rVV10 search for a lower electronic state in our DFT code, 2 runs (162 atoms): 423 to 424 s each on 16 vCPUs (AMD EPYC 9755).", "screened hybrid single point in our DFT code (162 atoms): 34 s on one H200.", "screened hybrid single point with a search for a lower electronic state in our DFT code, 2 runs (162 atoms): 55 to 130 s each on one H100.", "rev-vdW-DF2 single point in our DFT code (162 atoms): 36 s on 16 vCPUs (AMD EPYC).", "rev-vdW-DF2 relaxation with a search for a lower electronic state in our DFT code, 2 runs (162 atoms): 141 to 407 s each on 16 vCPUs (AMD EPYC 9755, Intel Xeon 6975P-C).", "r²SCAN+rVV10 spin–orbit single point in our DFT code (162 atoms): 17 s on one H200.", "r²SCAN+rVV10 spin–orbit single point with a search for a lower electronic state in our DFT code, 2 runs (162 atoms): 26 to 41 s each on one H100."]}